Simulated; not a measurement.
{"formula": "Tl2In3I5", "space_group": "C2/m", "property": "band gap", "method": {"name": "HSE06, without phonons or spin–orbit coupling, but for the values that name the coupling", "program": "dft", "known_error": "In our tests on ten halides of Tl or Pb, HSE06 without spin–orbit coupling missed the measured gap by 0.3 eV on average, either way."}, "notes": ["The change that spin–orbit coupling makes to the gap is from HSE06 made self-consistent with it.", "In our tests on five halides of Tl or Pb, HSE06's gap with the coupling was 0.4 to 1.0 eV narrower than the measured one.", "Coordinates of k are in the reciprocal axes of the conventional cell."], "structure": {"cell": {"a": 16.217, "b": 4.89, "c": 11.959, "beta": 119.46}, "sites": [["Tl", "4i", 0.3991, 0, 0.6014], ["In", "2a", 0, 0, 0], ["In", "4i", 0.1976, 0, 0.8], ["I", "2c", 0, 0, 0.5], ["I", "4i", 0.2011, 0, 0.2971], ["I", "4i", 0.3994, 0, 0.0976]], "relaxed_in": "r²SCAN+rVV10", "starting_structure": "a calculated one from the Alexandria database"}, "values": {"band_gap_eV": 1.86, "gap_type": "direct", "valence_top_at": "zone-boundary point k = (1, 0, −0.5)", "conduction_bottom_at": "zone-boundary point k = (1, 0, −0.5)", "least_direct_gap_eV": 1.86, "band_gap_with_spin_orbit_eV": 1.7, "least_direct_gap_with_spin_orbit_eV": 1.7}, "ground_state": {"method": "r²SCAN+rVV10", "program": "dft", "energy_above_hull_meV_per_atom": 46, "band_gap_eV": 1.52, "band_gap_with_spin_orbit_eV": 1.37, "magnetic_order": "none"}, "run_times": {"this_property": ["HSE06 single point with band energies (10 atoms, 30 k-points, bands at 4 k-points): 24 s on 16 vCPUs (AMD EPYC).", "HSE06 single point (10 atoms, 10 k-points): 8 s on 16 vCPUs (AMD EPYC).", "HSE06+SOC single point (10 atoms, 10 k-points): 51 s on 16 vCPUs (AMD EPYC).", "Together these used 22 vCPU-minutes."]}}